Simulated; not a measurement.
{"formula": "C7H15N3O5", "space_group": "P2_1", "property": "refractive index and optical absorption", "method": {"name": "r²SCAN+rVV10 by independent particles, moved to HSE06's gap, without excitons, local fields, phonons or spin–orbit coupling", "program": "dft", "known_error": "In our tests on three crystals of molecules or rare-gas atoms the refractive index was 6 to 9% too high, partly because their relaxed cells are denser than the measured ones."}, "notes": ["The onsets rest on HSE06's gap, which is too narrow in such crystals, and leave out excitons, which lower a real edge and so take back much of that error, or reverse it. In our two tests, that gap lay 0.3 and 0.4 eV above the measured edge of absorption.", "The remaining notes are on the crystal's structure and ground state.", "In a crystal of molecules, the gap in r²SCAN+rVV10 was typically 35 to 45% narrower than by G₀W₀ in our tests."], "values": {"refractive_index_at_long_wavelengths": 1.6, "electronic_permittivity": 2.58, "refractive_index_at_589_nm": 1.62, "refractive_index_at_589_nm_by_polarisation": {"along b": 1.6, "at 42° from c": 1.61, "at 29° from a": 1.65}, "birefringence_at_long_wavelengths": 0.051, "birefringence_at_589_nm": 0.054, "abbe_number": 57, "onset_of_direct_absorption_at_1_per_μm_eV": 6.64, "onset_above_band_gap_eV": 0.0, "onset_of_direct_absorption_at_10_per_μm_eV": 6.75, "direct_absorption_at_589_nm_per_μm": 0, "efficiency_of_an_ideal_solar_cell_0.5_μm_thick_by_direct_absorption_percent": 0.0}, "structure": {"cell": {"a": 7.623, "b": 5.313, "c": 12.057, "beta": 103.03}, "sites": [["C", "2a", 0.0959, 0.005, 0.2519], ["C", "2a", 0.2148, 0.0154, 0.7307], ["C", "2a", 0.2273, 0.1981, 0.9155], ["C", "2a", 0.2523, 0.1873, 0.2853], ["C", "2a", 0.3025, 0.4107, 0.9982], ["C", "2a", 0.3258, 0, 0.642], ["C", "2a", 0.3394, 0.2308, 0.1852], ["H", "2a", -0.011, 0.3934, 0.4856], ["H", "2a", -0.0007, 0.0797, 0.1788], ["H", "2a", 0.0291, 0.9791, 0.3222], ["H", "2a", 0.0757, 0.0587, 0.6877], ["H", "2a", 0.1226, 0.4429, 0.1065], ["H", "2a", 0.1433, 0.8233, 0.2277], ["H", "2a", 0.1653, 0.5432, 0.5291], ["H", "2a", 0.2078, 0.3646, 0.3151], ["H", "2a", 0.2152, 0.8277, 0.7678], ["H", "2a", 0.2535, 0.5914, 0.96], ["H", "2a", 0.3301, 0.0182, 0.4461], ["H", "2a", 0.3776, 0.3235, 0.8055], ["H", "2a", 0.4491, 0.4131, 0.0129], ["H", "2a", 0.4493, 0.9226, 0.3537], ["H", "2a", 0.4892, 0.2052, 0.4134], ["O", "2a", 0.1186, 0.0429, 0.9371], ["O", "2a", 0.1196, 0.3763, 0.5048], ["O", "2a", 0.2652, 0.8531, 0.5583], ["O", "2a", 0.471, 0.1157, 0.6543], ["O", "2a", 0.4813, 0.1247, 0.1796], ["N", "2a", 0.2494, 0.3849, 0.1046], ["N", "2a", 0.2847, 0.1958, 0.8188], ["N", "2a", 0.3885, 0.0792, 0.3806]], "relaxed_in": "r²SCAN+rVV10", "starting_structure": "a measured one from the Crystallography Open Database"}, "ground_state": {"method": "r²SCAN+rVV10", "program": "dft", "energy_above_hull_meV_per_atom": 109, "magnetic_order": "none"}, "notes_on_the_results": {"notes": ["Every transition is moved up by 1.23 eV, which makes the least direct gap 6.64 eV, as in HSE06. That is also its band gap.", "The transition across r²SCAN+rVV10's least direct gap, at Γ, is weak: its Kane energy 2|p|²/m is 0.08 eV, as a mean over polarisations. The first transition at that point whose mean Kane energy is 1 eV or more lies 0.91 eV higher.", "The polarisations' onsets lie close together: their spread, from where one reaches 1 per μm to where all do, is 0.08 eV.", "Up to 14 eV, the mean ε₂, smoothed by 0.1 eV, has peaks of 1.8 at 7.0 eV, 1.8 at 7.4 eV, 1.7 at 8.2 eV and 2.4 at 9.7 eV."]}, "run_times": {"this_property": ["HSE06 single point with band energies (60 atoms, 12 k-points, bands at 6 k-points): 30 s on 16 vCPUs (AMD EPYC).", "r²SCAN+rVV10 single point with independent-particle optics (60 atoms, 36 k-points, 18-point k-mesh for the optics, 216 bands, k·p interpolation between the k-points): 35 s on 16 vCPUs (AMD EPYC).", "r²SCAN+rVV10 single point with independent-particle optics (60 atoms, 36 k-points, 1 k-point for the optics, 90 empty bands): 29 s on 16 vCPUs (Intel Xeon).", "Together these used 25 vCPU-minutes."]}}